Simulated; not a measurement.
{"formula": "LaNi4Sn", "space_group": "Cmmm", "property": "optical response and colour of a metal", "method": {"name": "r²SCAN", "program": "dft", "known_error": "In our tests on 21 metals, its reflectance near 633 nm missed the measured one by 4 percentage points in the median, but by 19 to 28 in copper, TiN and AuAl₂, and in an earlier test by 38 in VN."}, "notes": ["The spectrum is that of independent particles, without local fields or spin–orbit coupling. The free electrons' damping isn't calculated, but taken as 0.1 eV. The transitions between bands are smeared by 0.1 eV, and their lifetimes, which would smooth peaks and dips, are left out.", "A reflectance is a flat surface's at normal incidence, and the colour is that of its mirror reflection in daylight. They and ε are means over polarisations. The film is free-standing and has that mean ε, and the sunlight is AM1.5G. The sphere is far smaller than the wavelength, and a value for a range is a mean over photon energy.", "r²SCAN misplaces the f levels of La, so the transitions from or to them are unreliable.", "The lowest plasmon is taken as the first energy at which ε₁ rises through zero with an ε₂ under 2, or under 5 if that zero is sharp. The strongest peak of energy loss can lie far higher. Over 8 eV ε₁ often grazes zero, so the plasmon can be many eV wide, and another zero could have counted. Its energy hasn't been tested against measurement."], "structure": {"cell": {"a": 5.204, "b": 8.868, "c": 4.122}, "sites": [["La", "2a", 0, 0, 0], ["Ni", "4f", 0.25, 0.25, 0.5], ["Ni", "4i", 0, 0.3121, 0], ["Sn", "2c", 0.5, 0, 0.5]], "relaxed_in": "r²SCAN", "starting_structure": "a guess, made by putting other elements into another crystal's structure, and relaxing or resizing it with learned potentials"}, "values": {"unscreened_plasma_energy_of_free_electrons_eV": 4.13, "least_unscreened_plasma_energy_over_polarisations_eV": 3.67, "polarisation_of_plasmon_and_onset": "along b", "lowest_plasmon_eV": 14.04, "interband_onset_eV": null, "reflectance_percent": {"450 nm": 50, "550 nm": 57, "633 nm": 63, "650 nm": 63}, "permittivity_at_633_nm": {"ε1": -9.3, "ε2": 18}, "interband_ε2": {"0.5 eV": 88, "0.75 eV": 61, "1 eV": 41, "1.25 eV": 32, "1.5 eV": 23, "2 eV": 16, "3 eV": 9.2, "5 eV": 6.5}, "plasmonic_quality_−ε1/ε2_at_633_nm": 0.52, "colour_CIELAB": {"L*": 81, "a*": 2, "b*": 8, "C*": 8}, "sunlight_absorbed_by_an_opaque_piece_percent": 36, "daylight_through_a_10_nm_film_percent": 30, "width_of_hyperbolic_range_eV": 0.0, "absorption_of_a_small_sphere_in_water_um2_per_um3": {"400 to 700 nm": 22, "700 to 1350 nm": 5.0}, "mean_interband_ε2_from_800_to_2500_nm": 46}, "ground_state": {"method": "r²SCAN", "program": "dft", "energy_above_hull_meV_per_atom": 31, "magnetic_order": "none"}, "notes_on_the_results": {"notes": ["The free electrons' plasma energy is 4.13 eV (3.7 along a, 4.8 along b and 3.8 along c). The plasmon is given for light polarised along b, where the crystal conducts best. With the transitions between bands, the lowest plasmon lies at 14.04 eV, where that polarisation's ε₁ rises through zero and ε₂, with the free electrons' part, is 0.87.", "For light polarised along b, the ε₂ of the transitions between bands is already over 1 at 0.3 eV, the lowest energy that is looked at, so no onset is given. A clear window, in which it stays under 1 just above the plasmon, is looked for only where the plasmon lies under 5 eV.", "At 633 nm, depending on the polarisation, it reflects 62% along a, 69% along b and 59% along c, a contrast of 10 points.", "The absorption of a small sphere of it in water has no strong, clear peak between 0.5 and 5 eV, but rises to 68 μm² per μm³ by 5 eV. The sphere's plasmon needs ε₁ near −3.5 and a small ε₂.", "From 3.24 eV to 5.29 eV, ε₁ is negative for one polarisation and positive for another, and that is the widest of several such stretches. But to count as hyperbolic it has to be larger in size than ε₂ in both, and no such range is 0.05 eV wide. Within that stretch it comes nearest at 4.40 eV, where ε is 2.3 + 8.3i along a, −2.7 + 10i along b and −1.5 + 7.9i along c."]}, "run_times": {"this_property": ["r²SCAN single point with independent-particle optics (6 atoms, 672 k-points, 336-point k-mesh for the optics, 113 bands, k·p interpolation between the k-points): 2.1 min on 4 vCPUs (AMD EPYC)."]}}